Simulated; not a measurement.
{"formula": "SrFeGe", "space_group": "P4/nmm", "property": "magnetocrystalline anisotropy and orbital moments", "method": {"name": "r²SCAN with spin–orbit coupling, in the projected form, by second variation, summed by tetrahedra", "program": "dft", "known_error": "On 20 ferromagnetic metals in our tests, given their measured structures and orders, it had the measured easy direction for 16 and the anisotropy constant within a factor of two for 10, but another order can reverse its sign. r²SCAN has no unique form for spins that can tilt. On 60 random magnets with small cells, in the DFT code but with smearing, older PAW data and coarser k-meshes, the spin–orbit part in its multicollinear form, which we trust less, differed from the projected form's by a median of 21%, and had the other sign for 6. In the projected form, second variation came within 10% of self-consistent runs for 56 of the 58 of those that had both."}, "notes": ["These values belong to the calculated collinear order, which may well not be the real one, and another order would have others.", "In the calculated order, spins are opposed in half of the Fe–Fe pairs at 3.05 Å and in all at 4.32 Å. The real crystal's pattern can be another.", "The anisotropy is for 0 K, and includes the dipolar energy. We haven't tested the orbital moments against measurements.", "The remaining notes are on the crystal's structure and ground state.", "r²SCAN puts the magnetic metals Cr, Fe and Co too low in energy beside many of their compounds, so one that has been made can seem unstable, most of all where that element is among its competing phases.", "r²SCAN can give a metal moments that are too large, or that the real one lacks, and can choose the wrong order."], "caution": "The crystal's structure or ground state is in some doubt; see the notes after the results.", "values": {"anisotropy_constant_MJ_per_m3": 0.15, "anisotropy_energy_meV_per_magnetic_atom": 0.066, "easy_axis": "[1 −1 0]", "hard_axis": "[110]", "direction_is_clear_of_the_k_point_error": true, "orbital_moments_μB": {"spins along [1 −1 0]": {"Fe": 0.065}, "spins along c": {"Fe": 0.067}}}, "structure": {"origin_choice": 2, "cell": {"a": 4.317, "c": 7.321}, "sites": [["Sr", "2c", 0.25, 0.25, 0.3234], ["Fe", "2a", 0.75, 0.25, 0], ["Ge", "2c", 0.25, 0.25, 0.8128]], "relaxed_in": "r²SCAN", "starting_structure": "a guess, made by putting other elements into a known structure and scaling its cell"}, "ground_state": {"method": "r²SCAN", "program": "dft", "energy_above_hull_meV_per_atom": 160, "magnetic_order": "antiferromagnetic"}, "notes_on_the_results": {"notes": ["Spin–orbit coupling is added to the collinear state by second variation. In r²SCAN the spin moments within atomic spheres are Fe ±2.94 μB.", "The easiest direction is [1 −1 0]. Spins along c cost 0.066 meV per magnetic atom more, and along [110], the hardest, 0.133. The barrier between the first two is K = 0.155 MJ/m³, to within about 0.001 from the k-points and how they are summed. The order has less symmetry than the crystal, and these directions are for one of its domains.", "In meV per magnetic atom, the energy along c less that along [1 −1 0] is made of +0.0321 from spin–orbit coupling in second variation with smearing, −0.0004 from removing the smearing and +0.0342 from the dipolar fields between the atoms (without a sample's shape). Half the change in each element's spin–orbit energy is Sr −0.0323, Fe +0.0430, Ge +0.0206. That splits what two elements cause together equally between them, and would add up to the first part if second order were exact.", "Orbital moments are means over a site's atoms, projected on orthogonalised (Löwdin) atomic orbitals, in second variation, and positive where parallel to the atom's spin.", "The dipolar part is summed over the spin density of the run without spin–orbit coupling. It leaves out each atom's field on itself, taking an atom to be all the points that lie nearest to it. With touching spheres as the atoms, it would be +0.0318 meV per magnetic atom, in place of +0.0342.", "In its projected form, r²SCAN sees the spin density only along the direction that is being tested, so a tilt of the spins away from that direction has no exchange field.", "The finest k-mesh has 1,176 points. The directions' energies are summed on it by tetrahedra, which have no smearing but converge more slowly with the k-mesh. The density, the spin and orbital moments and the elements' shares have a Gaussian smearing of 0.1 eV. The PAW data and the cutoff, of 561 eV, are the defaults of the DFT code.", "The remaining notes are on the crystal's structure and ground state.", "In its magnetic order, a distortion strains the crystal by up to 1.4%, which is averaged out in the structure that is given."]}, "run_times": {"this_property": ["r²SCAN single point (12 atoms, 147 k-points, spin-polarised): 42 s on 4 vCPUs (Intel Xeon).", "NumPy and SciPy, dipolar sum over the spin density: 11 s on 4 vCPUs (Intel Xeon).", "r²SCAN single point with force-theorem magnetic anisotropy, continued from the converged state (12 atoms, 147 k-points, 1,176-point k-mesh for the non-self-consistent bands, spin-polarised): 8.7 min on 4 vCPUs (Intel Xeon).", "Together these used 38 vCPU-minutes."]}}